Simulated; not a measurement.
{"formula": "C9H5ClINO", "space_group": "P2_1/c", "property": "orbital make-up of the electronic states", "method": {"name": "r²SCAN+rVV10, with Löwdin's projections of the states", "program": "our DFT code", "known_error": "In our tests on 61 crystals, our DFT code and VASP agreed within 0.05 eV on a centre and 1 point on a share nine times in ten, but another choice of orbitals often changes a share by 10 to 60% of itself, and typically moves a centre by 0.1 eV, or by 0.3 for an early metal's d and 0.7 for a metal's p."}, "notes": ["Our DFT code projects the states on free atoms' orbitals, made orthogonal by Löwdin's method, and our own script averages over energy, so counts and shares are approximate.", "A shell's centre is the mean energy of the middle 80% of its filled states, over all its element's atoms, and its marks are the means around their 10% and 90% points. Its count includes its share of the bonds, so a formally empty shell has one too.", "What a shell has below the lowest energy that is counted, as in the 2s bands of N, O and F, is left out, so its count can be short.", "Energies are from the valence-band top, and states are counted down to −12 eV. A shell may have gaps between its marks, so its centre is a mean and needn't be a level. Weight in a distant band can pull a mark far out, and the centre too.", "The shares of the highest filled and the lowest empty state are means over any states that are degenerate with them. Those within 0.3 eV can differ, since a flatter band nearby can outweigh that state.", "The rest of the states lies in shells that aren't named, such as most elements' outer s, or in no orbital, as between the atoms.", "These states are calculated without spin–orbit coupling, which would split I 5p.", "The remaining notes are on the crystal's structure and ground state.", "In a crystal of molecules, the gap in r²SCAN+rVV10 was typically 35 to 45% narrower than by G₀W₀ in our tests."], "structure": {"cell": {"a": 7.251, "b": 6.858, "c": 19.748, "beta": 106.38}, "sites": [["C", "4e", 0.0682, 0.241, 0.5005], ["C", "4e", 0.059, 0.7421, 0.6136], ["C", "4e", 0.1041, 0.6536, 0.2369], ["C", "4e", 0.11, 0.7378, 0.5518], ["C", "4e", 0.1644, 0.7339, 0.6877], ["C", "4e", 0.2079, 0.6595, 0.3076], ["C", "4e", 0.3271, 0.6149, 0.7105], ["C", "4e", 0.3686, 0.7206, 0.8301], ["C", "4e", 0.4275, 0.6077, 0.7815], ["H", "4e", -0.0212, 0.5605, 0.2192], ["H", "4e", 0.1646, 0.5696, 0.3455], ["H", "4e", 0.3732, 0.5269, 0.6728], ["H", "4e", 0.4479, 0.7153, 0.8855], ["H", "4e", 0.4484, 0.0131, 0.7012], ["O", "4e", 0.1339, 0.2364, 0.4015], ["N", "4e", 0.2148, 0.2265, 0.4742], ["I", "4e", 0.3796, 0.736, 0.5363], ["Cl", "4e", 0.1043, 0.2313, 0.5893]], "relaxed_in": "r²SCAN+rVV10", "starting_structure": "a measured one from the Crystallography Open Database"}, "values": {"filled_shells": {"C 2p": {"electrons_per_atom": 2.7, "centre_eV": -4.96, "lower_mark_eV": -9.9, "upper_mark_eV": -1.2}, "H 1s": {"electrons_per_atom": 0.7, "centre_eV": -5.78, "lower_mark_eV": -9.8, "upper_mark_eV": -3.2}, "O 2p": {"electrons_per_atom": 3.9, "centre_eV": -5.9, "lower_mark_eV": -9.8, "upper_mark_eV": -2.4}, "N 2p": {"electrons_per_atom": 3.2, "centre_eV": -4.12, "lower_mark_eV": -9.4, "upper_mark_eV": -1.3}, "I 5p": {"electrons_per_atom": 4.8, "centre_eV": -1.8, "lower_mark_eV": -5.0, "upper_mark_eV": -0.4}, "Cl 3p": {"electrons_per_atom": 5.0, "centre_eV": -3.93, "lower_mark_eV": -7.6, "upper_mark_eV": -2.0}}, "shares_within_0.3_eV_of_the_valence_band_top_percent": {"I 5p": 47, "C 2p": 41, "N 2p": 10, "O 2p": 1, "Cl 3p": 1, "the rest": 1}, "shares_within_0.3_eV_of_the_conduction_band_bottom_percent": {"C 2p": 68, "N 2p": 14, "O 2p": 10, "I 5p": 1, "Cl 3p": 1, "the rest": 5}, "shares_of_the_highest_filled_state_percent": {"I 5p": 49, "C 2p": 40, "N 2p": 10, "O 2p": 1, "the rest": 1}, "shares_of_the_lowest_empty_state_percent": {"C 2p": 64, "N 2p": 16, "O 2p": 11, "I 5p": 2, "Cl 3p": 1, "the rest": 6}}, "ground_state": {"method": "r²SCAN+rVV10", "program": "our DFT code", "energy_above_hull_meV_per_atom": 423, "magnetic_order": "none"}, "notes_on_the_results": {"notes": ["The remaining notes are on the crystal's structure and ground state.", "Its volume ends 6% smaller than in the measured structure from which it began. The calculation leaves out thermal and zero-point expansion."]}, "run_times": {"this_property": ["Our DFT code, r²SCAN+rVV10 single point with density of states (72 atoms, 48 k-points, 192-point k-mesh for the density of states): 3.8 min on 16 vCPUs (Intel Xeon)."]}}